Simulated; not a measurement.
{"formula": "Ag12Zn3Al", "space_group": "P4/mmm", "property": "optical response and colour of a metal", "method": {"name": "r²SCAN", "program": "dft", "known_error": "In our tests on 21 metals, its reflectance near 633 nm missed the measured one by 4 percentage points in the median, but by 19 to 28 in copper, TiN and AuAl₂, and in an earlier test by 38 in VN."}, "notes": ["The spectrum is that of independent particles, without local fields or spin–orbit coupling. The free electrons' damping isn't calculated, but taken as 0.1 eV. The transitions between bands are smeared by 0.1 eV, and their lifetimes, which would smooth peaks and dips, are left out.", "A reflectance is a flat surface's at normal incidence, and the colour is that of its mirror reflection in daylight. They and ε are means over polarisations. The film is free-standing and has that mean ε, and the sunlight is AM1.5G. The sphere is far smaller than the wavelength, and a value for a range is a mean over photon energy.", "r²SCAN puts the filled d bands of Ag too high, so any transitions from them begin too low, in a true metal by some tenths of an eV.", "The lowest plasmon is taken as the first energy at which ε₁ rises through zero with an ε₂ under 2, or under 5 if that zero is sharp."], "structure": {"cell": {"a": 4.048, "c": 16.137}, "sites": [["Ag", "1a", 0, 0, 0], ["Ag", "1b", 0, 0, 0.5], ["Ag", "2g", 0, 0, 0.2491], ["Ag", "4i", 0, 0.5, 0.1245], ["Ag", "4i", 0, 0.5, 0.3747], ["Zn", "1c", 0.5, 0.5, 0], ["Zn", "2h", 0.5, 0.5, 0.2491], ["Al", "1d", 0.5, 0.5, 0.5]], "relaxed_in": "r²SCAN", "starting_structure": "a calculated one from the Alexandria database"}, "values": {"unscreened_plasma_energy_of_free_electrons_eV": 7.63, "least_unscreened_plasma_energy_over_polarisations_eV": 7.38, "polarisation_of_plasmon_and_onset": "none, as they are those of the mean ε", "lowest_plasmon_eV": null, "interband_onset_eV": null, "reflectance_percent": {"450 nm": 74, "550 nm": 77, "633 nm": 83, "650 nm": 86}, "permittivity_at_633_nm": {"ε1": -15, "ε2": 6.2}, "interband_ε2": {"0.5 eV": 103, "0.75 eV": 28, "1 eV": 12, "1.25 eV": 6.0, "1.5 eV": 3.6, "2 eV": 5.8, "3 eV": 3.7, "5 eV": 3.7}, "plasmonic_quality_−ε1/ε2_at_633_nm": 2.4, "colour_CIELAB": {"L*": 91, "a*": 0, "b*": 3, "C*": 3}, "sunlight_absorbed_by_an_opaque_piece_percent": 14, "daylight_through_a_10_nm_film_percent": 39, "width_of_hyperbolic_range_eV": 0.0, "absorption_of_a_small_sphere_in_water_um2_per_um3": {"400 to 700 nm": 28, "700 to 1350 nm": 0.83}, "mean_interband_ε2_from_800_to_2500_nm": 22}, "ground_state": {"method": "r²SCAN", "program": "dft", "energy_above_hull_meV_per_atom": 26, "magnetic_order": "none"}, "notes_on_the_results": {"notes": ["The free electrons' plasma energy is 7.63 eV (7.7 across c and 7.4 along c). The mean ε₁ first rises through zero at 7.34 eV, but with an ε₂ of 2.3 that is too damped to count as a plasmon. With such a loss a zero counts only if its width is under a fifth of its energy, and this one's width is 6.39 eV. The mean ε has no plasmon up to 23 eV.", "Up to 8 eV, the mean ε₂ of the transitions between bands has local peaks of 6.9 at 2.2 eV and 5.5 at 3.5 eV. It is already over 1 at 0.3 eV, the lowest energy that is looked at, so no onset is given.", "Between 0.5 and 5 eV, a small sphere of it in water absorbs with its most prominent peak at 3.16 eV, where its cross-section for each volume is 84 μm² per μm³ and ε is −4.0 + 3.8i for the polarisation that absorbs most. By 5 eV that cross-section has risen further, to 112. The sphere's plasmon needs ε₁ near −3.5 and a small ε₂."]}, "run_times": {"this_property": ["r²SCAN single point with independent-particle optics (16 atoms, 256 k-points, 128-point k-mesh for the optics, 218 bands, k·p interpolation between the k-points): 91 s on 4 vCPUs (AMD EPYC)."]}}